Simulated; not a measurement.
{"formula": "GdCd3", "space_group": "P6_3/mmc", "property": "electric field gradients and quadrupole couplings", "method": {"name": "r²SCAN", "program": "dft", "known_error": "In our tests on 74 crystals, none a known magnet or with a U, 83 quadrupole couplings lay typically 10% from the measured ones, but small ones can be far off, and in four salts with nearly degenerate d orbitals Fe's Mössbauer splittings were mostly 1.6 to 3 times too large."}, "notes": ["The gradients are for atoms at rest. Vzz is the tensor's principal value of largest size. A coupling is the size of eQVzz/h, for the isotope's tabulated quadrupole moment Q (Stone, IAEA, INDC(NDS)-0833, 2021).", "Spin–orbit coupling is left out, which can move the gradients at and beside Gd. In our tests it moved some heavy elements' by next to nothing, and Bi's in Bi₂Se₃ by over half.", "The gradient at Gd is less sure than the known error says: in our tests on three metals, Gd's was 0.4 to 1.6 times the measured one.", "The gradients are those of the magnetic state, whose order, uneven filling of the orbitals or slight distortion can give a site a gradient or an asymmetry that the structure's symmetry forbids. Where it makes a site's atoms differ, the largest is given. An NQR line leaves out the hyperfine field of that order, which would split it.", "The remaining notes are on the crystal's structure and ground state.", "r²SCAN can choose the wrong magnetic order in a metal."], "caution": "Some of these results are doubtful; see the notes after them.", "structure": {"cell": {"a": 6.649, "c": 4.943}, "sites": [["Gd", "2c", "1/3", "2/3", 0.25], ["Cd", "6h", 0.8405, 0.681, 0.25]], "relaxed_in": "r²SCAN", "starting_structure": "a calculated one from the Materials Project"}, "values": {"sites": {"Gd": {"Vzz_1e21_V_per_m2": 5.81, "asymmetry": 0.0, "Vzz_axis": "along c", "isotope": "155Gd", "quadrupole_coupling_size_MHz": 179, "highest_NQR_line_MHz": 89.3}, "Cd": {"Vzz_1e21_V_per_m2": 5.83, "asymmetry": 0.93}}}, "ground_state": {"method": "r²SCAN", "program": "dft", "energy_above_hull_meV_per_atom": 0, "magnetic_order": "antiferromagnetic"}, "notes_on_the_results": {"notes": ["At Cd, a coarser mesh of k-points may change the gradient by up to a quarter, or by 0.04 × 10²¹ V/m² where it is small.", "Where the asymmetry is near 1, Vzz's sign and axis say little."]}, "run_times": {"this_property": ["r²SCAN single point with electric field gradients, 2 runs (8 atoms, spin-polarised): 55 s (1,300 k-points) and 86 s (2,499 k-points) on 16 vCPUs (AMD EPYC)."]}}